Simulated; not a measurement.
{"formula": "Fe5Pt", "space_group": "Cmmm", "property": "surface energy and work function", "of": {"face": "(1 1 0)", "termination": "half a plane of Fe, with Fe at 0.64 Å and Fe at 1.23 Å beneath it as cut"}, "method": {"name": "r²SCAN on a slab", "program": "dft", "known_error": "In our r²SCAN tests on four faces of Fe and Ni, work functions were 0.25 to 1.0 eV too low, and Fe's mean surface energy matched measurement; other magnets' are untested."}, "notes": ["The slab was started in the crystal's magnetic order, and no other was tried at the face.", "The surface stress is rough: in our test on one face of a metal, it went from 0.8 to 1.9 N/m with the mesh and the thickness.", "The moments are sizes, for each element's outermost atoms, however deep those lie. Each is within a sphere whose radius is about 0.4 of its atom's shortest bond, so a change in that bond at the face changes the value by that alone.", "The cut leaves half of one plane on each side, and a face that ends in a whole plane can have very different values.", "The cut breaks 54.7 Fe–Fe (2.48 to 2.91 Å) and 19.9 Fe–Pt (2.55 to 2.91 Å) bonds per nm², for the two new faces together.", "The slab is bare and stoichiometric. A learned potential (PET-OMat) chose its cut and starting positions, from which r²SCAN relaxed it. A reconstruction may have been missed, and no other thickness was tried.", "The values leave out spin–orbit coupling.", "The remaining notes are on the crystal's structure and ground state.", "r²SCAN can give a metal moments that are too large, or that the real one lacks, and can choose the wrong order."], "structure": {"cell": {"a": 4.123, "b": 8.865, "c": 4.116}, "sites": [["Fe", "2a", 0, 0, 0], ["Fe", "4i", 0, 0.3279, 0], ["Fe", "4j", 0, 0.17, 0.5], ["Pt", "2c", 0.5, 0, 0.5]], "relaxed_in": "r²SCAN", "starting_structure": "a calculated one from the Alexandria database", "slab": {"atoms": 36, "thickness_A": 11.2, "surface_cell": {"a": 4.89, "b": 8.23, "gamma": 90.0}}}, "values": {"surface_energy_J_per_m2": 2.47, "work_function_eV": 3.96, "tensile_surface_stress_averaged_over_directions_N_per_m": 0.5, "outer_atoms_move_out_from_slab_middle_A": {"Fe": -0.33}, "moment_within_spheres_of_topmost_atoms_μB": {"Fe": 3.08, "Pt": 0.5}, "their_moment_within_spheres_in_the_crystal_μB": {"Fe": 2.87, "Pt": 0.58}}, "ground_state": {"method": "r²SCAN", "program": "dft", "energy_above_hull_meV_per_atom": 0, "magnetic_order": "ferromagnetic"}, "notes_on_the_results": {"notes": ["Another cut of this face gives 2.45 J/m², as the mean of its two sides."]}, "run_times": {"this_property": ["The learned potential PET-OMat, first guess at the structure, which DFT may not use (6 atoms): 8 s on 4 vCPUs (Intel Xeon).", "The learned potential PET-OMat, screening and relaxations of candidate slabs, 4 runs (at most 96 atoms): from 25 s (1 face) to 2.3 min (14 faces) on 16 vCPUs, summing to 3.9 min.", "r²SCAN relaxation in a fixed cell, 2 runs (18 atoms, 81 k-points, spin-polarised, cell with vacuum): 96 s (4 steps) and 4.1 min (5 steps) on 4 vCPUs (Intel Xeon 6975P-C).", "r²SCAN relaxation in a fixed cell, 2 runs (spin-polarised, cell with vacuum, 5 steps): 1.9 min (18 atoms, 72 k-points) and 1.9 min (36 atoms, 40 k-points) on 16 vCPUs.", "r²SCAN single point, 5 runs (spin-polarised): from 59 s (6 atoms, 3,136 k-points) to 4.7 min (18 atoms, 196 k-points, cell with vacuum) on 4 vCPUs, summing to 14 min.", "r²SCAN single point, 3 runs (spin-polarised): from 85 s (12 atoms, 1,512 k-points) to 4.3 min (36 atoms, 84 k-points, cell with vacuum) on 16 vCPUs (Intel Xeon), summing to 8.3 min.", "Together these used 5.5 vCPU-hours.", "These runs were for 4 cuts of its faces together."]}}